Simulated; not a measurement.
{"formula": "LaTiF7", "space_group": "P2_1/c", "property": "surface energy and band edges", "of": {"face": "(1 0 -1)", "termination": "La, with 2 F at 0.21 Å beneath it as cut"}, "method": {"name": "r²SCAN on a slab, with HSE06 for the band edges that are marked so", "program": "dft", "known_error": "In our tests on ten faces, ionisation energies were on average 0.4 eV off in HSE06 and 0.8 in r²SCAN, and up to 1.1 and 1.7 too low (MgO), and seven faces' affinities 0.3 and 0.4 eV off on average, and up to 0.9 and 1.2; the surface energy is untested."}, "notes": ["The band edges are the crystal's own, and leave out the face's states in the gap.", "The cut breaks 9.5 La–F (2.42 to 2.46 Å) bonds per nm², for the two new faces together.", "The slab is bare and stoichiometric. A learned potential (PET-OMat) chose its cut and starting positions, from which r²SCAN relaxed it, with its middle held. A reconstruction may have been missed.", "The remaining notes are on the crystal's structure and ground state.", "The gap of a halide in r²SCAN is typically 25 to 35% too narrow, by our tests."], "structure": {"cell": {"a": 9.221, "b": 5.577, "c": 12.375, "beta": 118.7}, "sites": [["La", "4e", 0.1891, 0.2399, 0.2631], ["Ti", "4e", 0.2763, 0.7445, 0.0426], ["F", "4e", 0.039, 0.6167, 0.7259], ["F", "4e", 0.046, 0.7352, 0.9504], ["F", "4e", 0.2632, 0.5534, 0.163], ["F", "4e", 0.2692, 0.0152, 0.1287], ["F", "4e", 0.2875, 0.5616, 0.4241], ["F", "4e", 0.2851, 0.0332, 0.4598], ["F", "4e", 0.4932, 0.2359, 0.3655]], "relaxed_in": "r²SCAN", "starting_structure": "a guess, made by putting other elements into another crystal's structure, and relaxing or resizing it with learned potentials", "slab": {"atoms": 108, "thickness_A": 26.5, "surface_cell": {"a": 5.58, "b": 11.34, "gamma": 90.0}}}, "values": {"surface_energy_J_per_m2": 0.6, "ionisation_energy_eV": 9.64, "electron_affinity_eV": 4.54, "ionisation_energy_hse06_eV": 10.74, "electron_affinity_hse06_eV": 4.01, "gap_at_face_eV": 4.79, "filled_surface_states_above_valence_top_eV": 0.32, "tensile_surface_stress_averaged_over_directions_N_per_m": 0.5, "outer_atoms_move_out_from_slab_middle_A": {"La": -0.74}}, "ground_state": {"method": "r²SCAN", "program": "dft", "energy_above_hull_meV_per_atom": 0, "magnetic_order": "none"}, "run_times": {"this_property": ["The learned potential PET-OMat, first guess at the structure, which DFT may not use (36 atoms): 10 s on 4 vCPUs (Intel Xeon).", "The learned potential PET-OMat, screening and relaxations of candidate slabs, 4 runs: from 3.5 min (at most 128 atoms, 1 face) to 12 min (at most 128 atoms, 12 faces) on 16 vCPUs (AMD EPYC), summing to 27 min.", "r²SCAN relaxation in a fixed cell, 6 runs (6 k-points, cell with vacuum): from 31 s (36 atoms, 8 steps) to 2.6 min (72 atoms, 14 steps) on 16 vCPUs (Intel Xeon), summing to 8.3 min.", "r²SCAN single point, 9 runs: from 16 s (36 atoms, 36 k-points) to 78 s (72 atoms, 12 k-points, cell with vacuum) on 16 vCPUs (Intel Xeon), summing to 6.2 min.", "r²SCAN single point, 2 runs (36 atoms, 24 k-points): 25 to 47 s each on 4 vCPUs (Intel Xeon).", "r²SCAN single point with band energies, 3 runs (cell with vacuum): from 1.9 min (72 atoms, 12 k-points, bands at 22 k-points) to 3.1 min (108 atoms, 8 k-points, bands at 22 k-points) on 16 vCPUs (Intel Xeon), summing to 7.0 min.", "r²SCAN single point with band energies, 2 runs (36 atoms, bands at 1 k-point): 21 s (12 k-points) and 36 s (18 k-points) on 4 vCPUs (Intel Xeon).", "HSE06 single point with band energies (36 atoms, 12 k-points, bands at 1 k-point): 38 s on 16 vCPUs (Intel Xeon).", "HSE06 single point, 2 runs (72 atoms, cell with vacuum): 2.3 min (3 k-points) and 3.2 min (6 k-points) on 16 vCPUs (Intel Xeon).", "Together these used 15 vCPU-hours.", "These runs were for 3 cuts of its faces together."]}}